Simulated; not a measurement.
{"formula": "MnVWO6", "space_group": "P-1", "property": "orbital make-up of the electronic states", "method": {"name": "r²SCAN+U (U = 1.7 eV on Mn, 1 eV on V and 3 eV on W), with Löwdin's projections of the states", "program": "our DFT code", "known_error": "In our tests on eleven compounds of Cr to Ni, VASP's U, which acts on other orbitals than our DFT code's, gave the d states 1 to 9 points more of the valence edge, in one made the lowest empty state another band's, and moved the d states' centre up by up to 0.4 eV and the anion's p down by up to 0.6 in the five where those were compared, while another choice of orbitals often changes a share by 10 to 60% of itself."}, "notes": ["Our DFT code projects the states on free atoms' orbitals, made orthogonal by Löwdin's method, and our own script averages over energy, so counts and shares are approximate.", "A shell's centre is the mean energy of the middle 80% of its filled states, over all its element's atoms, and its marks are the means around their 10% and 90% points. Its count includes its share of the bonds, so a formally empty shell has one too.", "What a shell has below the lowest energy that is counted, as in the 2s bands of N, O and F, is left out, so its count can be short.", "Energies are from the valence-band top, and states are counted down to −12 eV. A shell may have gaps between its marks, so its centre is a mean and needn't be a level. Weight in a distant band can pull a mark far out, and the centre too.", "The U lowers the filled states of the shell that it acts on and raises the empty ones, so these figures depend on its size.", "The shares of the highest filled and the lowest empty state are means over any states that are degenerate with them. Those within 0.3 eV can differ, since a flatter band nearby can outweigh that state.", "The rest of the states lies in shells that aren't named, such as most elements' outer s, or in no orbital, as between the atoms. Most metals' empty p shells aren't projected on, so their neighbours' counts and shares take in part of that weight.", "These states are calculated without spin–orbit coupling, which would split W 5d.", "The remaining notes are on the crystal's structure and ground state.", "In our tests on oxides, the gap in r²SCAN with a U missed measured ones by 0.5 eV on average, and was about as often too wide as too narrow.", "r²SCAN+U can choose the wrong magnetic order, or give one to a crystal that really has none.", "With a U, an order of the d orbitals can distort a crystal far more than it really does."], "caution": "The crystal's structure or ground state is in some doubt; see the notes after the results.", "values": {"filled_shells": {"Mn 3d": {"electrons_per_atom": 5.1, "centre_eV": -2.65, "lower_mark_eV": -5.2, "upper_mark_eV": -0.8}, "V 3d": {"electrons_per_atom": 2.9, "centre_eV": -3.61, "lower_mark_eV": -6.4, "upper_mark_eV": -0.1}, "W 5d": {"electrons_per_atom": 3.0, "centre_eV": -5.77, "lower_mark_eV": -6.8, "upper_mark_eV": -3.0}, "O 2p": {"electrons_per_atom": 4.9, "centre_eV": -4.08, "lower_mark_eV": -6.4, "upper_mark_eV": -2.0}}, "shares_within_0.3_eV_of_the_valence_band_top_percent": {"V 3d": 60, "O 2p": 31, "Mn 3d": 5, "W 5d": 2, "the rest": 2}, "shares_within_0.3_eV_of_the_conduction_band_bottom_percent": {"V 3d": 70, "O 2p": 19, "W 5d": 6, "Mn 3d": 1, "the rest": 3}, "shares_of_the_highest_filled_state_percent": {"V 3d": 51, "O 2p": 37, "Mn 3d": 8, "W 5d": 2, "the rest": 2}, "shares_of_the_lowest_empty_state_percent": {"V 3d": 71, "O 2p": 17, "W 5d": 7, "the rest": 4}}, "structure": {"cell": {"a": 4.98, "b": 5.038, "c": 9.235, "alpha": 90.3, "beta": 90.58, "gamma": 119.05}, "sites": [["Mn", "1a", 0, 0, 0], ["Mn", "1b", 0, 0, 0.5], ["V", "2i", 0.3302, 0.6701, 0.2309], ["W", "2i", 0.3432, 0.6807, 0.7356], ["O", "2i", 0.0027, 0.3516, 0.3613], ["O", "2i", 0.0076, 0.6412, 0.1377], ["O", "2i", 0.3479, 0.9972, 0.8639], ["O", "2i", 0.355, 0.3594, 0.6387], ["O", "2i", 0.3608, 0.0007, 0.3667], ["O", "2i", 0.3688, 0.3503, 0.1339]], "relaxed_in": "r²SCAN+U (U = 1.7 eV on Mn, 1 eV on V and 3 eV on W)", "starting_structure": "a calculated one from the Alexandria database"}, "ground_state": {"method": "r²SCAN+U", "program": "our DFT code", "energy_above_hull_meV_per_atom": 65, "magnetic_order": "antiferromagnetic"}, "notes_on_the_results": {"notes": ["The remaining notes are on the crystal's structure and ground state.", "The crystal's relaxation began in space group P-31c with 18 atoms in the primitive cell, and didn't keep that symmetry.", "The electrons with a U may settle in several states, and this is the lowest that a search found in this cell."]}, "run_times": {"this_property": ["Our DFT code, r²SCAN+U single point with density of states (36 atoms, 60 k-points, 504-point k-mesh for the density of states, spin-polarised): 6.3 min on 16 vCPUs (AMD EPYC)."]}}